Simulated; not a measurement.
{"formula": "Ti4VGe3", "space_group": "I4/mcm", "property": "orbital make-up of the electronic states", "method": {"name": "r²SCAN, with Löwdin's projections of the states", "program": "our DFT code", "known_error": "In our tests on 61 crystals, our DFT code and VASP agreed within 0.05 eV on a centre and 1 point on a share nine times in ten, but another choice of orbitals often changes a share by 10 to 60% of itself, and typically moves a centre by 0.1 eV, or by 0.3 for an early metal's d and 0.7 for a metal's p."}, "notes": ["Our DFT code projects the states on free atoms' orbitals, made orthogonal by Löwdin's method, and our own script averages over energy, so counts and shares are approximate.", "A shell's centre is the mean energy of the middle 80% of its filled states, over all its element's atoms, and its marks are the means around their 10% and 90% points. Its count includes its share of the bonds, so a formally empty shell has one too.", "Energies are from the Fermi level, and states are counted down to −17 eV. A shell may have gaps between its marks, so its centre is a mean and needn't be a level. Weight in a distant band can pull a mark far out, and the centre too.", "Densities of states are of both spins, and are converged to about 5%, except beside narrow peaks and in dips. Those at the Fermi level are averaged over about 0.1 eV, so beside a steep edge they take in its tail.", "The rest of the states lies in shells that aren't named, such as most elements' outer s, or in no orbital, as between the atoms. Most metals' empty p shells aren't projected on, so their neighbours' counts and shares take in part of that weight."], "caution": "The crystal's structure or ground state is in some doubt; see the notes after the results.", "structure": {"cell": {"a": 9.916, "c": 5.014}, "sites": [["Ti", "16k", 0.0802, 0.222, 0], ["V", "4b", 0, 0.5, 0.25], ["Ge", "4a", 0, 0, 0.25], ["Ge", "8h", 0.1584, 0.6584, 0]], "relaxed_in": "r²SCAN", "starting_structure": "a calculated one from the Alexandria database"}, "values": {"filled_shells": {"Ti 3d": {"electrons_per_atom": 3.0, "centre_eV": -1.57, "lower_mark_eV": -4.8, "upper_mark_eV": -0.3}, "V 3d": {"electrons_per_atom": 3.9, "centre_eV": -1.61, "lower_mark_eV": -3.7, "upper_mark_eV": -0.5}, "Ge 4s": {"electrons_per_atom": 1.4, "centre_eV": -9.24, "lower_mark_eV": -11.1, "upper_mark_eV": -5.8}, "Ge 4p": {"electrons_per_atom": 3.2, "centre_eV": -3.27, "lower_mark_eV": -5.8, "upper_mark_eV": -1.7}}, "states_at_the_fermi_level_per_eV_per_atom": 0.54, "mean_states_per_eV_per_atom_in_ranges_from_the_fermi_level": {"−1.5 to 0 eV": 0.82, "−0.3 to 0 eV": 0.73, "0 to 0.3 eV": 0.6, "0 to 1.5 eV": 0.74}, "shares_at_the_fermi_level_percent": {"Ti 3d": 70, "V 3d": 19, "Ge 4p": 5, "the rest": 6}, "states_at_the_fermi_level_per_eV_per_atom_of_its_element": {"Ti 3d": 0.76, "V 3d": 0.84, "Ge 4s": 0.005, "Ge 4p": 0.066}}, "ground_state": {"method": "r²SCAN", "program": "our DFT code", "energy_above_hull_meV_per_atom": 20, "magnetic_order": "antiferromagnetic"}, "notes_on_the_results": {"notes": ["Within 1.5 eV of the Fermi level the density of states, per eV and atom and averaged over about 0.1 eV, is highest (1.20) at −0.35 eV. It stays above half of that from −1.28 to −0.08 eV. Within 1.5 eV of the Fermi level it is lowest (0.35) at the lower end of that range.", "The remaining notes are on the crystal's structure and ground state.", "Only some starts reach its moments, and DFT often gives such a metal moments that the real one lacks, so this one's may not be real."]}, "run_times": {"this_property": ["Our DFT code, r²SCAN single point with density of states (32 atoms, 112 k-points, 637-point k-mesh for the density of states, spin-polarised): 4.0 min on 16 vCPUs (AMD EPYC)."]}}